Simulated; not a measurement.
{"formula": "CsH2AsO4", "space_group": "Fdd2", "property": "refractive index and optical absorption", "method": {"name": "r²SCAN by independent particles, moved to HSE06's gap, without excitons, local fields, phonons or spin–orbit coupling", "program": "dft", "known_error": "In our tests on 54 crystals with direct gaps over 1.2 eV, it missed the refractive index measured below the gap by 3% on average, while Abbe numbers were about a quarter too high, and absorption near the edge was often only half the measured."}, "notes": ["The onsets share the error of HSE06's gap. In our tests on 19 crystals other than halides to which it gave over 6 eV, HSE06 missed the measured gap, mostly an edge of absorption, by 0.65 eV on average, and was usually too narrow.", "The remaining notes are on the crystal's structure and ground state.", "The gap in r²SCAN is typically 20 to 30% too narrow, by our tests."], "values": {"refractive_index_at_long_wavelengths": 1.57, "electronic_permittivity": 2.47, "refractive_index_at_589_nm": 1.59, "refractive_index_at_589_nm_by_polarisation": {"along a": 1.58, "along b": 1.61, "along c": 1.57}, "birefringence_at_long_wavelengths": 0.047, "birefringence_at_589_nm": 0.048, "abbe_number": 60, "onset_of_direct_absorption_at_1_per_μm_eV": 6.41, "onset_above_band_gap_eV": 0.35, "onset_of_direct_absorption_at_10_per_μm_eV": 7.24, "direct_absorption_at_589_nm_per_μm": 0, "efficiency_of_an_ideal_solar_cell_0.5_μm_thick_by_direct_absorption_percent": 0.0}, "measured": ["Measured on CsH2AsO4 (I-42d): refractive index 1.53 (single crystal, at 1064 nm, along c, 293 K).", "Measured on CsH2AsO4 (I-42d): refractive index 1.5516 (single crystal, at 1064.2 nm, in the basal plane, 298 K).", "Measured on CsH2AsO4 (tetragonal, I-42d): refractive index 1.55 (at 633 nm, along c).", "Measured on CsH2AsO4 (I-42d): refractive index 1.5514 (single crystal, at 532.1 nm, along c, 298 K).", "Measured on CsH2AsO4 (I-42d): refractive index 1.5429 (single crystal, at 694.3 nm, along c, 298 K).", "Measured on CsH2AsO4 (I-42d): refractive index 1.5514 (single crystal, in the basal plane).", "Measured on CsH2AsO4 (I-42d): refractive index 1.532 (single crystal, along c)."], "structure": {"cell": {"a": 11.192, "b": 11.605, "c": 7.887}, "sites": [["Cs", "8a", 0, 0, 0], ["H", "16b", 0.0716, 0.2091, 0.634], ["As", "8a", 0, 0, 0.5195], ["O", "16b", 0.0269, 0.3812, 0.1305], ["O", "16b", 0.1191, 0.0266, 0.3842]], "relaxed_in": "r²SCAN", "starting_structure": "a measured one, of the deuterated compound, from the Crystallography Open Database"}, "ground_state": {"method": "r²SCAN", "program": "dft", "energy_above_hull_meV_per_atom": 0, "magnetic_order": "none"}, "notes_on_the_results": {"notes": ["Every transition is moved up by 1.18 eV, which makes the least direct gap 6.06 eV, as in HSE06. That is also its band gap.", "The transition across r²SCAN's least direct gap, at Γ, is weak: its Kane energy 2|p|²/m is 0.02 eV, as a mean over polarisations (0.07 along a, 0.00 along b and 0.00 along c). The first transition at that point whose mean Kane energy is 1 eV or more lies 1.05 eV higher.", "Direct absorption that is under 1 per μm, but can still matter in a thick piece, begins at the least direct gap of 6.06 eV.", "Some polarisation reaches 1 per μm at 6.35 eV, and at 6.51 eV all of them do, a spread of 0.16 eV. By axis, it is first reached at 6.35 eV along a, 6.51 eV along b and 6.47 eV along c.", "Up to 13 eV, the mean ε₂, smoothed, has peaks of 1.6 at 8.5 eV, 1.8 at 9.4 eV, 2.1 at 10.4 eV and 2.0 at 11.9 eV."]}, "run_times": {"this_property": ["HSE06 single point with band energies (16 atoms, 3×3×3 k-mesh, bands at 4 k-points): 22 s on 16 vCPUs (AMD EPYC).", "r²SCAN single point with independent-particle optics, 2 runs (16 atoms, 4×4×4 k-mesh): 20 s (1 k-point for the optics, 33 empty bands) and 2.6 min (53 empty bands) on 4 vCPUs (AMD EPYC).", "Together these used 18 vCPU-minutes."]}}